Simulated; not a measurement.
{"formula": "FeAsP", "space_group": "Pmn2_1", "property": "spin–orbit splittings at the band edges", "method": {"name": "r²SCAN with spin–orbit coupling", "program": "dft", "known_error": "In our tests on 11 semiconductors with no atom heavier than tellurium, r²SCAN's split-off energies were typically 5% under the measured ones (in Carrier and Wei, arXiv:cond-mat/0403409), while its gaps are usually too narrow, and its spin splittings have had only one test against measurement (Sakano et al., arXiv:1205.3005)."}, "notes": ["The bands, and so the gap, were made self-consistent with spin–orbit coupling, with no atom moved.", "Coordinates of k are in the reciprocal axes of the conventional cell.", "The remaining notes are on the crystal's structure and ground state.", "r²SCAN puts the magnetic metals Cr, Fe and Co too low in energy beside many of their compounds, so one that has been made can seem unstable, most of all where that element is among its competing phases."], "caution": "The crystal's structure or ground state is in some doubt; see the notes after the results.", "structure": {"cell": {"a": 2.796, "b": 5.808, "c": 5.088}, "sites": [["Fe", "2a", 0, 0.2355, 0], ["As", "2a", 0, 0.6192, 0.1627], ["P", "2a", 0, 0.8879, 0.8124]], "relaxed_in": "r²SCAN", "starting_structure": "a calculated one from the Open Quantum Materials Database"}, "values": {"r²SCAN_gap_without_the_coupling_eV": 0.41, "r²SCAN_gap_with_the_coupling_eV": 0.4, "valence_top_at": "near k = (0.21, 0.5, 0)", "conduction_bottom_at": "near k = (0.27, 0, 0)", "valence_spin_splitting_meV": 21, "conduction_spin_splitting_meV": 11}, "ground_state": {"method": "r²SCAN", "program": "dft", "energy_above_hull_meV_per_atom": 31, "magnetic_order": "none"}, "notes_on_the_results": {"notes": ["Without the coupling, neither edge is a threefold level that lies clear of the other bands, so no split-off energy is given.", "Spins at the valence edge: the band's two branches lie 21 meV apart, with their spins along [0 1 0]. The edge is a valley away from the k-points at which time reversal makes them meet, so it has no linear coefficient.", "Spins at the conduction edge: the band's two branches lie 11 meV apart, with their spins along [0 1 0]. The edge is a valley away from the k-points at which time reversal makes them meet, so it has no linear coefficient.", "The remaining notes are on the crystal's structure and ground state.", "In r²SCAN, a gap as narrow as this crystal's is often half the real one, or less."]}, "run_times": {"this_property": ["r²SCAN+SOC single point with band energies (6 atoms, 168 k-points, with a search for the band edges over many further k-points): 15 s on 16 vCPUs (AMD EPYC)."]}}